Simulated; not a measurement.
{"film": "W", "face": "W(110)", "precursor": "WH2Cp2", "co_reactants": ["N2O"], "abbreviations": {"CpH": "cyclopentadiene, C5H6", "Cp": "cyclopentadienyl, C5H5"}, "about": "A calculated cycle of thermal atomic layer deposition (ALD), in growth on one face of the film itself, so it says nothing of nucleation on another material. Its values are calculated, and use a measurement only where they say so. The precursor and the process may never have been tried, and volatility wasn't calculated. * marks an adsorbed species, (g) a gas and (s) a solid. Formulas show which atoms are joined, and no multiple bonds.", "caveat": "In rev-vdW-DF2's tests of this slab with Cl, CO and an adatom, a finer k-mesh than the energies' moved an energy of adsorption by up to 0.04 eV (2.1%), a wider cell (where the site was the same) by 0.010 eV (0.5%), and more held layers by 0.02 eV (0.8%), where the percentages are of those energies' mean size.", "series": ["Thermal ALD on W(110) with N2O, in which the metal's precursor changes", "Thermal ALD on W(110) from WH2Cp2, in which the co-reactant changes", "Thermal ALD from WH2Cp2 and N2O, in which the film or its face changes"], "conditions": "WH2Cp2 at 10 Pa for 2 s, then N2O at 100 Pa for 10 s, each followed by 5 s in vacuum.", "method": {"slab": "The slab was cut from the crystal at rev-vdW-DF2's lattice (a = 3.172 Å), and is 6.7 Å thick, with its lowest 50% of atoms held.", "dft": "Plane-wave PAW DFT in our DFT code. Each adsorbed fragment and each step was calculated alone on a slab about 11 to 14 Å wide. Learned potentials proposed poses and paths, and rev-vdW-DF2 gave the structures and the adsorbates' harmonic vibrations. r²SCAN+rVV10, optB88-vdW and RPBE are single points on those. optB88-vdW is close kin to rev-vdW-DF2, so their agreement shows little. RPBE has no dispersion, and can leave a molecule unbound on those structures, which acts as a false barrier to its landing, so its kinetics means little for bulky precursors.", "network": "The steps were listed by rule: the loss of each ligand, the scissions of small fragments, chosen transfers of H and of ligands, and the ways to volatile products. A step outside that list may be faster. A metal complex or silane that any of our cycles doses is taken only in the pose in which it lands, even where a step makes it on the face. Some have a form that is lower by 0.2 to about 2 eV, so such a step can be far too slow. A larger ligand breaks down only by the one or two routes that a rough search with the learned potential PET-MAD found easiest, and takes H in one order. That choice matters: for one Ru precursor, adding other cycles' carbon fragments cut the growth 7 to 600 times, and the precursor's own deposition thousands of times.", "rates": "Harmonic transition-state theory, on the adsorbates' own modes less a saddle's lowest, with those under 50 cm⁻¹ raised to that, and ideal gases with their full entropy. There's no tunnelling, and equivalent paths count once. Diffusion and a molecule's landing in its adsorbed state are assumed to have no barrier. An atom joins or leaves a solid, with no barrier, as a bare adatom. On a flat face a lone one usually lies well above the solid, so the last ligand may leave more easily at a real step or island. A metal atom can also do so with one of the face's O, as at a kink, and in a further run with one halogen. Either can give etching, which may or may not be real. Where DFT's layers of a compound film's own elements, or of Al or Zn, gather into islands, atoms also pass straight between those and the solids, which can speed etching as well as growth, though a step's values are a lone adatom's. Other atoms first have to leave theirs.", "simulation": "Our own mean-field rate equations, with 15 sites a nm² and nothing fitted to measurements, ran from the clean face for up to 100 cycles. Residues can go on building up for thousands, so even a growth that isn't marked as still changing may later fall, or stop. By-products never return, one with a metal, Si or B but no C or H leaves no faster than its vapour pressure in that functional allows (where it isn't also a reactant, and the calculated solids and 100 Pa of O2 can make it up; RPBE's is often many powers of ten above the others', and can give false etching), and the face keeps its structure. In a cycle, residues stay on top and block the face, and a solid that their chemical potentials favour is only noted. The precursor was also run by itself, on the steps that all its cycles on this face share, and once more with its metal's carbides, nitrides, oxides and phosphides free to grow and one atomic layer of the film within reach. Any carbon of its own can also become graphite, with no barrier, in a third such run, and in no other. In those three its own O, and its N except on a nitride, are crowded as its other fragments are. No other solid has a surface of its own, so the model can miss the growth of an oxide that ends a real window. The cycles ended sooner only where they repeated exactly, or were very slow to integrate. Any others are marked as still changing if their deposit varied by over 5% plus 0.005 atoms a nm² in the last 30, unless they swing. A swing's mean can depend on the time steps. Bare foreign adatoms that are under 1e-20 a site name no solid, unless the face also holds islands of them, or bare carbon chains.", "crowding": "A fragment's binding weakens as in DFT's layers of it, or of one with the same two or more atoms other than H, and steeply beyond the densest, which a small cell can make too sharp for a large ligand. Any other, and NH3, is raised by the layer's spreading pressure times its van der Waals footprint, and if it's volatile by at most its binding. Any attraction in DFT's layers is left out, unless single atoms gather into islands. A gas with a calculated vapour pressure counts as volatile above 1e-4 Pa, a sharp switch that can itself start or stop the growth. Only this cycle's own layers lend their curves, so another cycle on this face may crowd the same fragment differently. A molecule that may lie on top of the layer takes almost no room, so one that evaporates slowly can pile up past a layer. A metal complex's saddle is raised as its reactants are, and any other by the mean of its two sides. There are no hydrogen bonds between unlike species, so NH3 and H2O are hindered too much. In 5678 of our rev-vdW-DF2 calculations of a fragment or a saddle in a layer of another, made after this rule was chosen, the mean rise was 0.52 eV, and 0.80 eV by this rule, whose mean error was 0.50 eV (77% of the rises' mean size). 40% of those layers were of O, CO, Cl or F, and 75% on pure metals. A full layer can jam, since a step's products need their whole size in it, which can give a false lack of growth. Growth can be very sensitive to those sizes: making one residue 7% smaller cut one cycle's a hundredfold, and giving fragments that differ only in H their own sizes, in place of one, moved some onsets by over 200 K, in several functionals alike. The model also assumes that H crowds only H, that bare metal atoms crowd only each other, that a co-reactant's own O, N, halogen, Si, B, Al or Zn species crowd only each other (but for O beside a halide or oxide precursor), and that all the rest crowd each other. In DFT's layers those groups do crowd each other. The assumption stands in for a real layer's defects and for reactions on top of it, so the groups' amounts can add up to more than a real face holds. One further run has a single group. Where a layer was calculated in two cells, and its lone fragment binds more strongly in the wider one than in the narrower, that gain is left out, as is any smaller repulsion."}, "checks_against_measurements": ["This model missed our pass mark against published processes (70% of each outcome right, and temperatures within 50 K, better than guessing their median and 75% in order). So did an earlier version, whose cases guided its changes. It ran at its own doses, on flat faces, and is fitted to no case, but wasn't built blind to any. Growth counted, self-limited or not, at any temperature that the paper tried, unless one foreign solid stayed favoured. The figures are rev-vdW-DF2's. Its new cases are too few for a pass. Of 6 processes that grew the metal, it grew it in 3, but all of those are just old cases with one more dose. In 6 that grew an oxide or a nitride, it grew no metal, but nothing else either. For 7 precursors, its temperatures of decomposition were a mean 219 K from the published ones (42% of the absolute temperature; +162 K with its sign), or 120 K (23%; +40 K) if their carbon can become graphite, against 85 K for guessing their median. Many of the published ones are only upper bounds, and one is disputed. On the old cases, which are no test of the changes, it grew the metal in 19 of the 24 that did (RPBE in 4, and rev-vdW-DF2 in 2 if every adsorbate crowds every other), and wrongly in 3 of the 11 that didn't. It was off by 78 K (16%; +58 K) in 18 lowest reported temperatures of growth, against 47 K for guessing, and by 267 K (50%; +255 K) in 8 of decomposition, or 126 K (24%; +37 K) with graphite, against 86 K. Temperatures outside 50 to 650 °C count as those ends, and without graphite 9 of the 15 precursors didn't decompose below 650 °C. Most of the processes that grew the metal burn the ligands of Ru, Rh or Ir, and none confirms the model's growth from a chloride, or of a silicide or an aluminide.", "The model also missed our pass mark on published processes for Co, Cu, Ni, Pt, W and four nitrides, with no silicide or aluminide among them. They were listed beforehand, but the model was then changed after runs on closely related cycles, and a few weren't calculated. In rev-vdW-DF2 it grew the metal in 13 of 15 that did (7 if every adsorbate crowds every other, and 4 in RPBE), though two of those were only a Cu precursor's own decomposition. The count stayed at 13 until more of nitrogen's steps were added, which made it 14, but that came after these results had been seen, so the gain is no test. It grew the metal in just 2 of 12 more that had been set aside as poorer tests. It grew a conducting nitride in 2 of 10 that did, and only from 450 °C. Of 28 that gave an oxide, another nitride or nothing, it wrongly grew the conductor in 11 (4 with that crowding), and nothing in 14. With O₂ or O₃ as the only co-reactant, all 12 processes of Co, Cu, Ni and W really gave oxides, but it gave the metal in 7. It was off by a mean 122 K (23% of the absolute temperature; +89 K with its sign) in 11 lowest reported temperatures of growth, most of all on the nitrides, against 79 K for guessing their median. In 11 temperatures of decomposition, many only bounds and none on Cu or Ni, it was off by 264 K (51%; +264 K), or 135 K (26%; +84 K) with graphite, against 66 K. Those figures count as 650 °C the 2 that didn't grow below that, and the 7 that didn't decompose (1 with graphite).", "Against the tabulated enthalpies of 26 whole reactions of 12 precursors (halides, carbonyls and RuO₄), for each molecule of precursor, the mean absolute error was 1.57 eV (47% of the mean size) in rev-vdW-DF2, 1.59 (47%) in r²SCAN+rVV10, 1.94 (57%) in optB88-vdW and 1.76 (52%) in RPBE. Every one was too far uphill in every method, so the methods' spread doesn't show this error. VASP repeated three of them in all but RPBE, and was a further 0.05 to 0.36 eV uphill (2% to 13% of the error). In rev-vdW-DF2, 93 differences between them of over 0.3 eV (5.1 on average) were 15% off, and 95% had the right sign. So rev-vdW-DF2 missed our pass mark (0.5 eV and 15%). For 3 that burn two precursors' ligands, the mean absolute error was 5.53 eV (8.9% of the mean size) in rev-vdW-DF2, 4.46 (7.1%) in r²SCAN+rVV10, 5.67 (9.1%) in optB88-vdW and 4.88 (7.8%) in RPBE. So rev-vdW-DF2 missed our pass mark (the same).", "Against 15 barriers of small molecules on Ru, Rh, Ir and NiAl, derived from measurements (three are those of functionals that match molecular beams, one of them RPBE), the mean absolute error was 0.41 eV (46% of the mean size) in rev-vdW-DF2, 0.50 (55%) in r²SCAN+rVV10, 0.35 (39%) in optB88-vdW and 0.16 (18%) in RPBE. On average rev-vdW-DF2 put the 7 from the gas 0.56 eV (77%) too low, the 5 splittings on the surface 0.29 eV (31%) too low and the 3 recombinations 0.28 eV (22%) too high. In rev-vdW-DF2, 29 differences between them of over 0.2 eV (0.87 on average) were 58% off, and 86% had the right sign. So rev-vdW-DF2 missed our pass mark (0.2 eV and 25%, with differences under 50% off and 85% right in sign). RPBE met it. Trends between faces are barely tested. No measured case had a halogen, a precursor or a large ligand, or was on Mo or a silicide.", "Against 9 binding energies of H, O and small molecules on Ru, Rh and Ir, derived from measurements, the mean absolute error was 0.33 eV (29% of the mean size) in rev-vdW-DF2, 0.49 (43%) in r²SCAN+rVV10, 0.33 (29%) in optB88-vdW and 0.29 (25%) in RPBE. In rev-vdW-DF2, all of them were too strong. RPBE's error is mostly that of NH₃ and two alkanes, which it binds too weakly or not at all. In rev-vdW-DF2, 7 differences between them of over 0.2 eV (0.61 on average) were 25% off, and 100% had the right sign. So rev-vdW-DF2 missed our pass mark (0.2 eV and 25%, with differences under 50% off and 85% right in sign). Trends between faces are barely tested. No measured case had a halogen, a precursor or a large ligand, or was on Mo or a compound."], "this_network": {"fragments": 87, "steps": {"with a saddle": 151, "with no saddle on their lowest proposed path": 3, "with an estimated top": 2, "left out for want of a value": 2}, "layers": 18, "left_out": ["WH* + H* → W* + H2*", "WH2* + H* → WH* + H2*"]}, "how_steps_are_given": "Each functional's list is the reaction energy and the barrier (electronic, in eV), and log10 of the rate constant per second at 200, 300 and 400 °C. All are for the bare face, and count from reactants that lie apart, so crowding changes them. A rate is the constant times each reactant's coverage, and a landing's is for one site at its dose's pressure. The bonds and the prefactor are rev-vdW-DF2's, and the prefactor goes with the electronic barrier at 300 °C. The lists of fastest steps rank only scissions, chosen transfers and desorption, and not additions or most other reverse steps, which may be faster.", "cycle": {"simulation": "rev-vdW-DF2's at 350 °C", "outcome": "self-limited growth", "its last cycle's balance for each W atom, to two figures, without traces but with side reactions, which an endless supply of gas can make huge": "WH2Cp2(g) + 9600 N2O(g) → W(s) + 8.9 CO2(g) + 1.1 CO(g) + 6 H2(g) + 9600 N2(g) + 4800 O2(g)", "route": "One closed route along that cycle's net flows, for one unit of W. Others run beside it, so its net reaction needn't be the balance.", "net": {"reaction": "WH2Cp2(g) + 20 N2O(g) → W(s) + 10 CO2(g) + 6 H2(g) + 20 N2(g)", "electronic energy, and free energy at 200, 300 and 400 °C with each gas at 1 bar, in eV": {"rev-vdW-DF2": [-46.38, -58.22, -60.32, -62.47], "r²SCAN+rVV10": [-48.31, -60.15, -62.25, -64.4], "optB88-vdW": [-48.37, -60.21, -62.31, -64.46], "RPBE": [-48.42, -60.26, -62.36, -64.51]}, "agreement": "The functionals agree on the sign at 300 °C, where they differ by up to 2.04 eV, or 3% of its mean size.", "by_other_methods": {"about": "Enthalpy at 298 K, partly from measurement. The gases and the solid's free atoms are in each method, in Gaussians, with rev-vdW-DF2's vibrations. The atoms condense by their elements' measured enthalpies of sublimation (CRC Handbook, 2000), and a compound forms from its elements in rev-vdW-DF2. It has no spin–orbit coupling, whose lowering of a heavy atom would put deposition further downhill. No rate or simulation uses it. Against the tabulated enthalpies of 12 reductions of gaseous halides and oxides by H₂, the mean absolute error was 0.46 eV (20% of the mean size) in ωB97M-V, 0.55 (23%) in ωB97M(2) and 0.35 (15%) in CCSD(T). So ωB97M-V missed our pass mark (0.5 eV and 15%). On the 26 reactions by which the slabs' methods were checked, the mean absolute error was 0.72 eV (21% of the mean size) in ωB97M-V, 0.85 (25%) in ωB97M(2) and 0.32 (9.4%) in CCSD(T). On the 3 that burn ligands, the mean absolute error was 1.68 eV (2.7% of the mean size) in ωB97M-V, 1.68 (2.7%) in ωB97M(2) and 0.32 (2.1%) in CCSD(T) (on the 1 that gave a value). No scored case had Rh or Ir.", "enthalpy_at_25_°C_eV": {"CCSD(T)": -61.27, "ωB97M-V": -61.32, "ωB97M(2)": -59.99}}}, "doses": [{"dose": "WH2Cp2", "sum": "WH2Cp2(g) + 4 O* → W(s) + 2 CO2(g) + 6 H2(g) + 4 C2*", "steps": [{"step": "WH2Cp2(g) → WH2Cp2*", "rev-vdW-DF2": [-5.02, 0.0, 3.7, 3.6, 3.6], "r²SCAN+rVV10": [-5.53, 0.0, 3.7, 3.6, 3.6], "optB88-vdW": [-4.8, 0.0, 3.7, 3.6, 3.6], "RPBE": [-2.82, 0.0, 3.7, 3.6, 3.6]}, {"step": "WH2Cp2* → WHCp2* + H*", "rev-vdW-DF2": [-0.16, 0.25, 11.5, 11.9, 12.2], "r²SCAN+rVV10": [-0.29, 0.2, 12.0, 12.3, 12.5], "optB88-vdW": [-0.1, 0.3, 11.0, 11.5, 11.8], "RPBE": [-0.23, 0.23, 11.7, 12.1, 12.3], "bonds_at_the_saddle": "W–H 2.35 Å", "log10_prefactor": 14.1}, {"step": "WHCp2* → WCp2* + H*", "rev-vdW-DF2": [-0.19, 0.14, 12.1, 12.2, 12.4], "r²SCAN+rVV10": [-0.31, 0.14, 12.1, 12.3, 12.4], "optB88-vdW": [-0.13, 0.18, 11.6, 11.9, 12.0], "RPBE": [-0.13, 0.25, 11.0, 11.3, 11.6], "bonds_at_the_saddle": "W–H 2.36 Å", "log10_prefactor": 13.5}, {"step": "WCp2* → W(cyclo[CCHCHCHCH])(Cp)* + H*", "rev-vdW-DF2": [-0.73, 0.35, 10.6, 11.0, 11.3], "r²SCAN+rVV10": [-0.8, 0.35, 10.6, 11.0, 11.3], "optB88-vdW": [-0.79, 0.42, 9.8, 10.4, 10.8], "RPBE": [-0.84, 0.43, 9.7, 10.3, 10.7], "bonds_at_the_saddle": "C–H 1.53 Å", "log10_prefactor": 14.1}, {"step": "W(cyclo[CCHCHCHCH])(Cp)* → W(Cp)* + cyclo[CCHCHCHCH]*", "rev-vdW-DF2": [0.56, 0.95, 3.0, 4.7, 6.0], "r²SCAN+rVV10": [0.37, 1.03, 2.1, 4.0, 5.3], "optB88-vdW": [0.55, 0.93, 3.2, 4.9, 6.1], "RPBE": [0.27, 0.86, 3.9, 5.5, 6.6], "bonds_at_the_saddle": "W–C 3.32 Å", "log10_prefactor": 13.1}, {"step": "W(Cp)* → W* + (Cp)*", "note": "Its lowest proposed path only rose, with no saddle, so the barrier is a lower bound for that path.", "rev-vdW-DF2": [-0.06, 0.13, 11.3, 11.3, 11.3], "r²SCAN+rVV10": [-0.09, 0.14, 11.2, 11.2, 11.2], "optB88-vdW": [0.12, 0.33, 9.1, 9.5, 9.8], "RPBE": [0.57, 0.87, 3.4, 4.8, 5.8], "log10_prefactor": 12.4}, {"step": "(Cp)* → CHCHCHCHCH*", "rev-vdW-DF2": [-0.74, 0.48, 8.3, 9.1, 9.6], "r²SCAN+rVV10": [-0.9, 0.47, 8.3, 9.1, 9.6], "optB88-vdW": [-0.66, 0.5, 8.0, 8.9, 9.5], "RPBE": [-0.61, 0.5, 8.0, 8.8, 9.4], "bonds_at_the_saddle": "C–C 1.98 Å", "log10_prefactor": 13.2}, {"step": "cyclo[CCHCHCHCH]* → CHCHCHCHC*", "rev-vdW-DF2": [-1.03, 0.41, 9.3, 10.0, 10.5], "r²SCAN+rVV10": [-1.13, 0.45, 8.9, 9.7, 10.2], "optB88-vdW": [-1.03, 0.42, 9.2, 9.9, 10.4], "RPBE": [-1.02, 0.42, 9.2, 9.9, 10.4], "bonds_at_the_saddle": "C–C 1.94 Å", "log10_prefactor": 13.6}, {"step": "CHCHCHCHCH* → CHCHCHCHC* + H*", "rev-vdW-DF2": [-0.57, 0.38, 9.8, 10.5, 10.9], "r²SCAN+rVV10": [-0.68, 0.43, 9.3, 10.1, 10.6], "optB88-vdW": [-0.63, 0.35, 10.2, 10.8, 11.2], "RPBE": [-0.68, 0.33, 10.4, 10.9, 11.3], "bonds_at_the_saddle": "C–H 1.54 Å", "log10_prefactor": 13.8}, {"step": "CHCHCHCHC* → CHCCHCHC* + H*", "times": "2", "rev-vdW-DF2": [-0.84, 0.3, 10.7, 11.1, 11.3], "r²SCAN+rVV10": [-1.01, 0.26, 11.1, 11.4, 11.6], "optB88-vdW": [-0.77, 0.37, 9.9, 10.4, 10.8], "RPBE": [-0.81, 0.38, 9.8, 10.3, 10.7], "bonds_at_the_saddle": "C–H 1.42 Å", "log10_prefactor": 13.7}, {"step": "CHCCHCHC* → CCHCHC* + CH*", "times": "2", "rev-vdW-DF2": [-0.34, 0.93, 4.2, 5.8, 7.0], "r²SCAN+rVV10": [-0.53, 0.94, 4.1, 5.8, 6.9], "optB88-vdW": [-0.33, 0.95, 4.0, 5.7, 6.9], "RPBE": [-0.42, 0.95, 4.0, 5.7, 6.9], "bonds_at_the_saddle": "C–C 2.03 Å", "log10_prefactor": 14.0}, {"step": "CCHCHC* → CCHCC* + H*", "times": "2", "rev-vdW-DF2": [-0.03, 0.98, 3.6, 5.2, 6.4], "r²SCAN+rVV10": [-0.11, 1.03, 3.1, 4.8, 6.0], "optB88-vdW": [0.05, 1.07, 2.7, 4.5, 5.7], "RPBE": [0.05, 1.08, 2.6, 4.4, 5.6], "bonds_at_the_saddle": "C–H 1.41 Å", "log10_prefactor": 13.9}, {"step": "CCHCC* → CHC* + C2*", "times": "2", "rev-vdW-DF2": [-1.31, 0.26, 10.4, 10.8, 11.1], "r²SCAN+rVV10": [-1.62, 0.16, 11.5, 11.7, 11.9], "optB88-vdW": [-1.29, 0.31, 9.8, 10.4, 10.7], "RPBE": [-1.33, 0.33, 9.7, 10.2, 10.6], "bonds_at_the_saddle": "C–C 1.80 Å", "log10_prefactor": 13.1}, {"step": "CHC* → C2* + H*", "times": "2", "rev-vdW-DF2": [-0.15, 1.0, 3.8, 5.5, 6.7], "r²SCAN+rVV10": [-0.28, 1.04, 3.5, 5.2, 6.4], "optB88-vdW": [-0.13, 1.04, 3.5, 5.2, 6.4], "RPBE": [-0.12, 1.08, 3.0, 4.9, 6.1], "bonds_at_the_saddle": "C–H 1.61 Å", "log10_prefactor": 14.3}, {"step": "CH* → C* + H*", "times": "2", "rev-vdW-DF2": [0.11, 1.28, 0.6, 2.8, 4.4], "r²SCAN+rVV10": [0.01, 1.27, 0.7, 2.9, 4.4], "optB88-vdW": [0.17, 1.33, 0.1, 2.3, 4.0], "RPBE": [0.25, 1.32, 0.2, 2.5, 4.1], "bonds_at_the_saddle": "C–H 1.58 Å", "log10_prefactor": 14.1}, {"step": "C* + O* → CO*", "times": "2", "rev-vdW-DF2": [1.85, 2.49, -13.0, -8.4, -5.2], "r²SCAN+rVV10": [2.06, 2.76, -15.9, -10.8, -7.2], "optB88-vdW": [1.81, 2.45, -12.6, -8.0, -4.9], "RPBE": [1.53, 2.36, -11.6, -7.2, -4.2], "bonds_at_the_saddle": "C–O 1.88 Å", "log10_prefactor": 13.5}, {"step": "CO* + O* → CO2*", "times": "2", "rev-vdW-DF2": [1.52, 1.69, -5.3, -2.2, 0.0], "r²SCAN+rVV10": [1.7, 1.89, -7.4, -3.9, -1.4], "optB88-vdW": [1.53, 1.68, -5.2, -2.1, 0.1], "RPBE": [1.56, 1.71, -5.5, -2.4, -0.1], "bonds_at_the_saddle": "C–O 1.69 Å", "log10_prefactor": 12.7}, {"step": "CO2* → CO2(g)", "times": "2", "rev-vdW-DF2": [1.63, 1.63, -0.7, 2.3, 4.4], "r²SCAN+rVV10": [1.89, 1.89, -3.5, 0.0, 2.4], "optB88-vdW": [1.58, 1.58, -0.2, 2.7, 4.7], "RPBE": [0.7, 0.7, 9.2, 10.4, 11.3], "log10_prefactor": 16.6}, {"step": "2 H* → H2*", "times": "6", "rev-vdW-DF2": [1.03, 1.07, 2.5, 4.6, 6.0], "r²SCAN+rVV10": [1.21, 1.23, 0.6, 3.0, 4.8], "optB88-vdW": [1.0, 1.05, 2.8, 4.7, 6.1], "RPBE": [1.01, 1.06, 2.7, 4.7, 6.1], "bonds_at_the_saddle": "H–H 1.05 Å", "log10_prefactor": 14.0}, {"step": "H2* → H2(g)", "times": "6", "rev-vdW-DF2": [0.43, 0.43, 10.3, 11.0, 11.5], "r²SCAN+rVV10": [0.58, 0.58, 8.8, 9.7, 10.4], "optB88-vdW": [0.37, 0.37, 11.0, 11.5, 11.9], "RPBE": [0.25, 0.25, 12.2, 12.6, 12.8], "log10_prefactor": 14.8}, {"step": "W* → W(s)", "reaction_energy_eV": {"rev-vdW-DF2": -1.3, "r²SCAN+rVV10": -1.36, "optB88-vdW": -1.22, "RPBE": -1.2}}]}, {"dose": "N2O", "sum": "20 N2O(g) + 4 C2* → 8 CO2(g) + 20 N2(g) + 4 O*", "steps": [{"step": "N2O(g) → N2O*", "times": "20", "rev-vdW-DF2": [-0.71, 0.0, 5.1, 5.0, 5.0], "r²SCAN+rVV10": [-0.77, 0.0, 5.1, 5.0, 5.0], "optB88-vdW": [-0.72, 0.0, 5.1, 5.0, 5.0], "RPBE": [-0.27, 0.0, 5.1, 5.0, 4.8]}, {"step": "N2O* → N2* + O*", "times": "20", "note": "Its lowest proposed path had no saddle. Any further barrier is the height of a pose on that path over the lowest one.", "rev-vdW-DF2": [-5.56, 0.0, 13.0, 13.1, 13.1], "r²SCAN+rVV10": [-6.16, 0.0, 13.0, 13.1, 13.1], "optB88-vdW": [-5.51, 0.0, 13.0, 13.1, 13.1], "RPBE": [-4.82, 0.0, 13.0, 13.1, 13.1], "log10_prefactor": 13.1}, {"step": "C2* + O* → CCO*", "times": "4", "rev-vdW-DF2": [2.29, 2.89, -17.4, -12.1, -8.3], "r²SCAN+rVV10": [2.57, 3.2, -20.7, -14.8, -10.6], "optB88-vdW": [2.31, 2.9, -17.4, -12.1, -8.3], "RPBE": [2.12, 2.87, -17.2, -11.9, -8.1], "bonds_at_the_saddle": "C–O 1.58 Å", "log10_prefactor": 13.4}, {"step": "CCO* → CO* + C*", "times": "4", "rev-vdW-DF2": [-0.27, 0.83, 4.9, 6.5, 7.6], "r²SCAN+rVV10": [-0.43, 0.89, 4.3, 6.0, 7.1], "optB88-vdW": [-0.26, 0.77, 5.6, 7.0, 8.0], "RPBE": [-0.22, 0.62, 7.2, 8.3, 9.2], "bonds_at_the_saddle": "C–C 1.76 Å", "log10_prefactor": 13.8}, {"step": "N2* → N2(g)", "times": "20", "rev-vdW-DF2": [1.7, 1.7, -1.6, 1.5, 3.6], "r²SCAN+rVV10": [2.02, 2.02, -5.1, -1.4, 1.2], "optB88-vdW": [1.55, 1.55, 0.0, 2.8, 4.8], "RPBE": [0.9, 0.9, 6.9, 8.5, 9.7], "log10_prefactor": 16.4}, {"step": "C* + O* → CO*", "times": "4", "values": "as above"}, {"step": "CO* + O* → CO2*", "times": "8", "values": "as above"}, {"step": "CO2* → CO2(g)", "times": "8", "values": "as above"}]}]}, "competing_reactions": {"fastest_steps_of_each_reactant_and_ligand": {"WH2Cp2*": [{"step": "WH2Cp2* → WHCp2* + H*", "values": "as above"}, {"step": "WH2Cp2* → WH2(Cp)* + (Cp)*", "rev-vdW-DF2": [-0.29, 0.46, 8.0, 8.8, 9.4], "r²SCAN+rVV10": [-0.49, 0.41, 8.6, 9.4, 9.8], "optB88-vdW": [-0.3, 0.52, 7.5, 8.4, 9.0], "RPBE": [-0.63, 0.4, 8.7, 9.4, 9.9], "bonds_at_the_saddle": "W–C 2.75 Å", "log10_prefactor": 12.9}, {"step": "WH2Cp2* → WH2(cyclo[CCHCHCHCH])(Cp)* + H*", "rev-vdW-DF2": [-0.81, 0.75, 6.8, 8.0, 8.8], "r²SCAN+rVV10": [-0.9, 0.83, 6.0, 7.3, 8.3], "optB88-vdW": [-0.81, 0.79, 6.4, 7.7, 8.6], "RPBE": [-0.84, 0.8, 6.3, 7.6, 8.5], "bonds_at_the_saddle": "C–H 1.69 Å", "log10_prefactor": 14.6}, {"step": "WH2Cp2* → WH2Cp2(g)", "rev-vdW-DF2": [5.02, 5.02, -36.2, -26.7, -20.1], "r²SCAN+rVV10": [5.53, 5.53, -41.6, -31.2, -24.0], "optB88-vdW": [4.8, 4.8, -33.9, -24.9, -18.5], "RPBE": [2.82, 2.82, -12.7, -7.4, -3.7], "log10_prefactor": 17.4}], "N2O*": [{"step": "N2O* → NO* + N*", "note": "Its top isn't a converged saddle, but is held where a learned potential's was.", "rev-vdW-DF2": [-4.33, 0.0, 13.0, 13.1, 13.1], "r²SCAN+rVV10": [-4.78, 0.0, 13.0, 13.1, 13.1], "optB88-vdW": [-4.34, 0.0, 13.0, 13.1, 13.1], "RPBE": [-3.73, 0.0, 13.0, 13.1, 13.1], "log10_prefactor": 13.1}, {"step": "N2O* → N2* + O*", "values": "as above"}, {"step": "N2O* → N2O(g)", "rev-vdW-DF2": [0.71, 0.71, 8.0, 9.2, 10.0], "r²SCAN+rVV10": [0.77, 0.77, 7.4, 8.7, 9.6], "optB88-vdW": [0.72, 0.72, 8.0, 9.2, 10.0], "RPBE": [0.27, 0.27, 12.8, 13.1, 13.1], "log10_prefactor": 15.5}], "(Cp)*": [{"step": "(Cp)* → CHCHCHCHCH*", "values": "as above"}, {"step": "(Cp)* → cyclo[CCHCHCHCH]* + H*", "rev-vdW-DF2": [-0.29, 0.91, 5.3, 6.8, 7.8], "r²SCAN+rVV10": [-0.45, 0.95, 4.9, 6.5, 7.5], "optB88-vdW": [-0.25, 0.95, 4.9, 6.5, 7.5], "RPBE": [-0.27, 0.94, 5.1, 6.6, 7.6], "bonds_at_the_saddle": "C–H 1.63 Å", "log10_prefactor": 14.8}, {"step": "(Cp)* + O* → cyclo[CCHCHCHCH]* + OH*", "rev-vdW-DF2": [1.0, 1.45, -1.2, 1.3, 3.1], "r²SCAN+rVV10": [0.96, 1.54, -2.0, 0.6, 2.5], "optB88-vdW": [1.02, 1.49, -1.6, 1.0, 2.8], "RPBE": [1.02, 1.51, -1.8, 0.8, 2.7], "bonds_at_the_saddle": "C–H 1.56 Å, H–O 1.15 Å", "log10_prefactor": 14.1}]}, "the_precursor_alone": {"about": "One dose and purge of the precursor on the clean face at 400 °C, in rev-vdW-DF2's simulation.", "gases_given_off_less_taken_up_per_nm2": {"H2(g)": 8.4, "WH2Cp2(g)": -1.6, "C2H2(g)": 0.051}, "left_on_each_nm2": {"C2*": 4.7, "CCHCC*": 1.3, "CHCCHCHC*": 0.13}, "one_of_its_routes": "WH2Cp2(g) → W(s) + 2 CCHCC* + 5 H2(g) + C2*", "steps": [{"step": "WH2Cp2(g) → WH2Cp2*", "values": "as above"}, {"step": "WH2Cp2* → WHCp2* + H*", "values": "as above"}, {"step": "WHCp2* → WCp2* + H*", "values": "as above"}, {"step": "WCp2* → W(cyclo[CCHCHCHCH])(Cp)* + H*", "values": "as above"}, {"step": "W(cyclo[CCHCHCHCH])(Cp)* → W(Cp)* + cyclo[CCHCHCHCH]*", "values": "as above"}, {"step": "W(Cp)* → W* + (Cp)*", "values": "as above"}, {"step": "(Cp)* → CHCHCHCHCH*", "values": "as above"}, {"step": "cyclo[CCHCHCHCH]* → CHCHCHCHC*", "values": "as above"}, {"step": "CHCHCHCHCH* → CHCHCHCHC* + H*", "values": "as above"}, {"step": "CHCHCHCHC* → CHCCHCHC* + H*", "times": "2", "values": "as above"}, {"step": "CHCCHCHC* → CCHCHC* + CH*", "times": "2", "values": "as above"}, {"step": "CCHCHC* → CCHCC* + H*", "times": "2", "values": "as above"}, {"step": "CH* → C* + H*", "times": "2", "values": "as above"}, {"step": "2 C* → C2*", "rev-vdW-DF2": [-0.17, 1.71, -4.8, -1.7, 0.5], "r²SCAN+rVV10": [-0.07, 1.87, -6.5, -3.1, -0.7], "optB88-vdW": [-0.24, 1.65, -4.1, -1.1, 1.0], "RPBE": [-0.37, 1.5, -2.5, 0.2, 2.2], "bonds_at_the_saddle": "C–C 2.04 Å", "log10_prefactor": 13.4}, {"step": "2 H* → H2*", "times": "5", "values": "as above"}, {"step": "H2* → H2(g)", "times": "5", "values": "as above"}, {"step": "W* → W(s)", "values": "as above"}]}, "by_thermodynamics": {"about": "Each reactant's most favourable overall reaction by itself or with the film, whatever its rate, among the calculated solids and this network's gases, by rev-vdW-DF2's free energy at 300 °C.", "WH2Cp2": {"reaction": "9 W(s) + WH2Cp2(g) → 10 WC(s) + 6 H2(g)", "electronic energy, and free energy at 200, 300 and 400 °C with each gas at 1 bar, in eV": {"rev-vdW-DF2": [-6.65, -10.3, -10.79, -11.28], "r²SCAN+rVV10": [-6.09, -9.73, -10.22, -10.72], "optB88-vdW": [-6.27, -9.92, -10.41, -10.9], "RPBE": [-3.11, -6.76, -7.25, -7.74]}, "agreement": "The functionals agree on the sign at 300 °C, where they differ by up to 3.54 eV, or 37% of its mean size."}, "N2O": {"reaction": "4.362 W(s) + N2O(g) → 0.02128 W17O47(s) + 2 W2N(s)", "electronic energy, and free energy at 200, 300 and 400 °C with each gas at 1 bar, in eV": {"rev-vdW-DF2": [-4.98, -4.14, -3.96, -3.78], "r²SCAN+rVV10": [-5.13, -4.29, -4.1, -3.92], "optB88-vdW": [-5.22, -4.37, -4.19, -4.01], "RPBE": [-3.29, -2.45, -2.27, -2.09]}, "agreement": "The functionals agree on the sign at 300 °C, where they differ by up to 1.92 eV, or 53% of its mean size."}}, "decomposition_in_the_gas": {"method": "Single points in Gaussian bases in our DFT code, on PBE0-D3(BJ) structures, for the single steps that a search with the learned potential OrbMol-v2 found likeliest. Saddles have transition-state theory's rates, and bonds that break without one a ceiling, from rejoining at every collision. The rates are for 10 Pa of the vapour in 100 Pa of N2, and are forward ones alone, so less is lost where the products rejoin. Surfaces, chains and routes of several steps aren't counted, and can be far faster. Against 5 measured rates of silanes' and aluminium alkyls' eliminations at high pressure, the rates were off by a mean factor of 18.1 in ωB97M-V, 19.8 in PBE0-D3(BJ) and 86.0 in r²SCAN-D4. As free-energy barriers, in ωB97M-V, 8 differences between them of over 0.2 eV (0.68 on average) were 29% off, and 100% had the right sign. So ωB97M-V missed our pass mark (tenfold, with differences under 50% off and 85% right in sign). No transition metal's rate was checked, nor the slowing at low pressure. These rates aren't in the simulation.", "WH2Cp2": {"fastest_at_400_°C": "WH2Cp2 → WCp2 + H2", "doubts": ["Some of these results are doubtful; see the notes after them."], "log10 of a ceiling on the calculated channels' forward rate per second at 200, 300 and 400 °C": {"ωB97M-V": [0.0, 3.2, 5.3], "PBE0-D3(BJ)": [-0.8, 2.5, 4.8], "r²SCAN-D4": [-0.6, 2.7, 5.0], "ωB97M(2)": [-3.0, 0.8, 3.4], "CCSD(T)": [-1.4, 2.0, 4.4]}, "notes_on_the_results": {"doubts": ["The fastest channel, WH2Cp2 → WCp2 + H2, needs a change of spin, so its real rate may be lower by many powers of ten."]}}, "N2O": {"fastest_at_400_°C": "N2O → N2 + O", "doubts": ["Some of these results are doubtful; see the notes after them."], "log10 of a ceiling on the calculated channels' forward rate per second at 200, 300 and 400 °C": {"ωB97M-V": [-8.2, -5.2, -3.2], "PBE0-D3(BJ)": [-12.3, -8.5, -5.9], "r²SCAN-D4": [-14.2, -10.2, -7.3], "ωB97M(2)": [-8.5, -5.5, -3.4], "CCSD(T)": [-7.4, -4.6, -2.6]}, "notes_on_the_results": {"doubts": ["The fastest channel, N2O → N2 + O, needs a change of spin, so its real rate may be lower by many powers of ten."]}}}}, "simulated_growth": {"about": "Simulated every 25 °C. Growth is the metal's atoms a nm² in the last cycle, and counts from 0.15. It's unlimited, as in chemical vapour deposition, if it's over 30 or if a dose of the precursor by itself still deposits over a quarter as much after 200 to 1,900 s of it, on the shared steps, which lack any traps or routes that this cycle's add. That deposit may then still be changing, by tenfold or more. What one reactant deposits otherwise is named at about that share, and etching is a net loss of the metal. Such rates assume an endless supply of gas. Self-limited growth needn't be saturated, since the cycle may clear the residues that stop a reactant by itself. A window is where growth is self-limited, the metal's share of the deposit is within 9 at.% of the film's, the precursor doesn't go on depositing with its residues, and no foreign solid is named. One is named only if it's favoured at the end of every dose (in unlimited growth, of the precursor's), among the elements and the incomplete set of compounds, nearly all binary, that were calculated. The face also has to hold over one atom a nm² of each of its foreign elements, even if only in whole ligands, so a solid may be favoured within a window too. Of several, the one that gains most for each of its atoms is named, though another may be more stable. Where the cycles swing, and no solid passes that test in all of them, one that passes it in over half of them is named. All four functionals put every checked deposition from a halide, a carbonyl or RuO4 too far uphill, by about half of its enthalpy's mean size, so a lack of growth, or etching, may be false even where they agree.", "doubt": "As the precursor lands, a ligand already lets go of much of its hold on the metal, so its binding includes that, and its first barriers aren't those of the whole molecule. Whether a search finds such a form is partly chance, and can make similar precursors' binding differ by over 2 eV. The precursor's carbon has no sink in the model's main runs, so any that stays shuts the face, and limits the growth by assumption. A lack of deposition by the precursor alone, or a window's upper end, is therefore no sign that it's stable. In the other limit, if its carbon can also become graphite with no barrier, which may be too easy, the precursor alone first goes on depositing at 150 °C in rev-vdW-DF2. Only bare C atoms and chains become graphite, so any other fragments can jam the face, and delay that by over 100 K. Near or below the simulated amounts of O*, DFT's layers rebuild the face or react, so their saturation is unsure, and a real face may go on reacting. Whether rev-vdW-DF2 has a window rests on which adsorbates are assumed to crowd each other.", "rev-vdW-DF2": {"outcomes": {"50 to 250 °C": "no growth of W, with solid W17O47 favoured", "275 °C": "self-limited growth, with solid W17O47 favoured", "300 to 650 °C": "self-limited growth"}, "°C": [100, 150, 200, 250, 300, 350, 400], "W in a cycle": [0, 0, 0, 0, 1.8, 1.8, 1.8], "W from the precursor alone, with no sink for its carbon": [0, 0, 0, 0, 0, 0, 0], "W from the precursor alone, if its residues can form solids, and its carbon graphite, with no barrier": [0, 0.72, 2.1, 7.6, 89, 930, 7000], "where_the_layer_swings_from_cycle_to_cycle_so_that_the_last_ones'_mean_is_given": "125 and 175 °C", "C left in broken ligands by its first dose": [18, 18, 18, 17, 17, 16, 15], "at_250_°C_where_the_cycles_give_no_growth": {"left_on_each_nm2": {"O*": 19, "WO(Cp)*": 3.0}, "most_limiting_step": "The face is still slowly filling with C, of which the doses remove less than they bring."}}, "r²SCAN+rVV10": {"outcomes": {"50 to 75 °C": "no growth of W, with solid W17O47 favoured", "100 to 125 °C": "no growth of W, with solid WO3 favoured", "150 to 175 °C": "no growth of W, with solid W17O47 favoured", "200 °C": "no growth of W, with solid WO3 favoured", "225 to 300 °C": "no growth of W, with solid W17O47 favoured", "325 to 350 °C": "self-limited growth, with solid W17O47 favoured", "375 °C": "self-limited growth, with solid WO2 favoured", "400 to 650 °C": "self-limited growth"}, "°C": [100, 150, 200, 250, 300, 350, 400], "W in a cycle": [0, 0, 0, 0, 0, 1.8, 1.8], "W from the precursor alone, with no sink for its carbon": [0, 0, 0, 0, 0, 0, 0], "W from the precursor alone, if its residues can form solids, and its carbon graphite, with no barrier": [0, 0.017, 1.6, 3.0, 22, 220, 1900], "C left in broken ligands by its first dose": [15, 18, 18, 18, 17, 16, 16], "at_300_°C_where_the_cycles_give_no_growth": {"left_on_each_nm2": {"O*": 19, "WO(Cp)*": 3.0}, "most_limiting_step": "W(Cp)* → W* + (Cp)*, in the dose and purge of WH2Cp2. Its barrier on the bare face is 0.14 eV. Made ten times faster both ways, it raises the growth a few cycles later from 4.2e-07 to 3.8e-06, the most of 1 tried that pile up no residue. Over the last 20 of 200 more cycles the mean growth is 3.8e-06 with that haste, and 4.8e-07 without. It makes a bare adatom, which real growth may not need."}}, "optB88-vdW": {"outcomes": {"50 to 250 °C": "no growth of W, with solid W17O47 favoured", "275 to 300 °C": "self-limited growth, with solid W17O47 favoured", "325 to 650 °C": "self-limited growth"}, "°C": [100, 150, 200, 250, 300, 350, 400], "W in a cycle": [0, 0, 0, 0, 1.8, 1.8, 1.8], "W from the precursor alone, with no sink for its carbon": [0, 0, 0, 0, 0, 0, 0], "W from the precursor alone, if its residues can form solids, and its carbon graphite, with no barrier": [0, 0.89, 2.0, 6.6, 82, 880, 6200], "C left in broken ligands by its first dose": [18, 18, 18, 17, 17, 16, 16], "at_250_°C_where_the_cycles_give_no_growth": {"left_on_each_nm2": {"O*": 20, "WO(Cp)*": 3.0}}}, "RPBE": {"outcomes": {"50 to 175 °C": "no growth of W, with solid WO3 favoured", "200 to 300 °C": "self-limited growth, with solid W17O47 favoured", "325 to 650 °C": "self-limited growth"}, "°C": [100, 150, 200, 250, 300, 350, 400], "W in a cycle": [0, 0, 1.5, 1.6, 1.5, 1.4, 1.4], "W from the precursor alone, with no sink for its carbon": [0, 0, 0, 0, 0, 0, 0], "W from the precursor alone, if its residues can form solids, and its carbon graphite, with no barrier": [0.15, 2.3, 26, 450, 5000, 37000, 100000], "earlier_cycles_that_did_grow_where_the_last_doesn't,_if_ten_or_more": {"150 °C": 35, "175 °C": 58}, "C left in broken ligands by its first dose": [18, 18, 17, 16, 15, 14, 14], "at_175_°C_where_the_cycles_give_no_growth": {"left_on_each_nm2": {"O*": 14, "WO(Cp)*": 3.0}}}, "rev-vdW-DF2, if every adsorbate crowds every other": {"50 to 100 °C": "no growth of W, with solid W17O47 favoured", "125 to 400 °C": "no growth of W, with solid C favoured", "425 to 650 °C": "no growth of W, with solid W17O47 favoured"}}, "one_simulated_cycle": {"about": "Cycle 3 of rev-vdW-DF2's simulation at 350 °C, on each nm². Only the largest amounts are given.", "doses": [{"dose": "WH2Cp2", "gases_given_off_less_taken_up": {"H2(g)": 11, "CO(g)": 1.9, "WH2Cp2(g)": -1.8, "CO2(g)": 1.7}, "left_after_its_purge": {"O*": 14, "C2*": 6.9, "CCHCC*": 0.11}}, {"dose": "N2O", "gases_given_off_less_taken_up": {"N2O(g)": -17000, "N2(g)": 17000, "O2(g)": 8600, "CO2(g)": 14, "CO(g)": 0.058, "H2(g)": 0.058}, "left_after_its_purge": {"O*": 19}}]}, "simulated_window_up_to_400_°C": {"rev-vdW-DF2": "300 to 400 °C", "r²SCAN+rVV10": "400 °C", "optB88-vdW": "325 to 400 °C", "RPBE": "325 to 400 °C", "agreement": "All have one, and share 400 °C.", "rev-vdW-DF2, if every adsorbate crowds every other": "none", "rev-vdW-DF2, if the steps whose tops weren't found have no barrier": "300 to 400 °C", "what the precursor's own deposition leaves of each window if its carbon can also become graphite with no barrier": {"rev-vdW-DF2": "none", "r²SCAN+rVV10": "none", "optB88-vdW": "none", "RPBE": "none"}, "caveat": "Within rev-vdW-DF2's window, a long dose of the precursor by itself favours solid C. It might go on decomposing on that solid, which the model can't show, so a real window may end far lower.", "solids_within_a_cycle": "At 350 °C rev-vdW-DF2 favours solid C after WH2Cp2, by 1.22 eV an atom; and W17O47 after N2O, by 1.70 eV an atom. The model keeps such atoms on top, for another dose to remove, so a real film may be less pure, or that solid.", "self-limited growth, without the window's other conditions": {"rev-vdW-DF2": "275 to 400 °C", "r²SCAN+rVV10": "325 to 400 °C", "optB88-vdW": "275 to 400 °C", "RPBE": "200 to 400 °C"}}}